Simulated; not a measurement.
{"formula": "HfFeZn11", "space_group": "C2/m", "property": "relaxed structure and formation energy", "method": {"name": "r²SCAN", "program": "dft", "known_error": "On magnetic metals in our tests, it missed measured formation enthalpies by 0.08 eV per atom and volumes by 2% on average. Its competing phases and elements may have used any of our builds. Put on one zero, their energies agreed within 0.13 meV per atom in nine of ten, but about one magnetic run in fifty ended in another state."}, "notes": ["A learned potential took the relaxation's first steps, and DFT finished it. No distortion of lower symmetry was looked for, except any that an order of spins or orbitals brings, so the crystal may be unstable against one.", "The values with spin–orbit coupling rest on a further run, with no atom moved and the spins started along c. All the others leave it out.", "The hull is built from a list of measured and predicted phases of these elements, in the same method. Most of those were relaxed by a learned potential and then loosely by DFT, which in a few left the potential's cell as it was.", "In our tests the cohesive energies of 22 transition metals missed by 0.4 eV per atom on average, and a compound carries its elements' errors in proportion.", "The states at the Fermi level are averaged over about 0.1 eV.", "A label such as Zn1 counts that element's sites, in the structure's order.", "The formation energy is relative to hcp Hf, ferromagnetic bcc Fe and hcp Zn.", "Our list of phases has no other structure of this formula, so none was compared.", "r²SCAN puts the magnetic metals Cr, Fe and Co too low in energy beside many of their compounds, so one that has been made can seem unstable, most of all where that element is among its competing phases. In our tests, the formation energies of CoSb, Co₂P, Zr₂Co, HfCo₂, FeGe, FeSi and Cr₃Si lay about 0.1 to 0.2 eV per atom above measured ones, but those of Pt's alloys with Cr or Fe (CrPt₃, FePt, FePt₃ and Fe₃Pt) lay about as far below.", "r²SCAN can give a metal moments that are too large, or that the real one lacks, and can choose the wrong order."], "values": {"formation_energy_eV_per_atom": -0.078, "energy_above_hull_meV_per_atom": 35, "cohesive_energy_eV_per_atom": 2.17, "band_gap_eV": 0.0, "states_at_fermi_level_per_eV_per_atom": 0.29, "unenhanced_sommerfeld_coefficient_mJ_per_K2_per_mol_of_atoms": 0.68, "density_g_per_cm3": 8.49, "volume_Å3_per_atom": 14.35, "magnetic_order": "antiferromagnetic", "kind_of_order_is_decided_in_this_method": true, "net_moment_μB_per_formula_unit": 0.0, "formation_energy_with_spin_orbit_eV_per_atom": -0.077, "band_gap_with_spin_orbit_eV": 0.0, "states_at_fermi_level_with_spin_orbit_per_eV_per_atom": 0.29, "dimensions_of_bonding": 3, "is_polar": false, "nearest_neighbours_Å": {"Zn–Zn": 2.49, "Fe–Zn": 2.52, "Hf–Zn": 3.0}, "neighbours": {"Hf": "18 Zn at 3.00 to 3.32 Å and 2 Fe at 3.23 Å", "Fe": "10 Zn (4 at 2.52, 2 at 2.53 and 4 at 2.56 Å) and 2 Hf at 3.23 Å [icosahedron]", "Zn1": "8 Zn (4 at 2.49 and 4 at 2.66 Å), 2 Fe at 2.53 Å and 2 Hf at 3.28 Å [icosahedron]", "Zn2": "10 Zn at 2.51 to 2.68 Å and 2 Hf at 3.32 Å [icosahedron]", "Zn3": "9 Zn at 2.49 to 2.87 Å, 1 Fe at 2.52 Å and 2 Hf at 3.09 and 3.15 Å [distorted icosahedron]", "Zn4": "1 Fe at 2.56 Å, 12 Zn at 2.61 to 3.25 Å and 1 Hf at 3.00 Å"}, "lowest_mixture_of_other_formulas": [{"formula": "Hf5Zn39", "space_group": "C2/m", "share_of_atoms": 0.677, "formation_energy_eV_per_atom": -0.155, "structure_is_by_analogy": true}, {"formula": "Fe4Zn9", "space_group": "I-43m", "share_of_atoms": 0.228, "formation_energy_eV_per_atom": -0.031, "structure_is_from": "the Materials Project"}, {"formula": "FeZn13", "space_group": "C2/m", "share_of_atoms": 0.095, "formation_energy_eV_per_atom": -0.009, "structure_is_from": "the Materials Project"}], "energy_above_that_mixture_meV_per_atom": 35}, "structure": {"cell": {"a": 5.055, "b": 12.295, "c": 6.464, "beta": 111.77}, "sites": [["Hf", "2a", 0, 0, 0], ["Fe", "2c", 0, 0, 0.5], ["Zn", "2d", 0, 0.5, 0.5], ["Zn", "4e", 0.25, 0.25, 0], ["Zn", "8j", 0.1081, 0.3943, 0.2127], ["Zn", "8j", 0.1601, 0.1715, 0.3553]], "relaxed_in": "r²SCAN", "before_relaxation": {"source": "a calculated one from the Alexandria database", "space_group": "C2/m", "cell": {"a": 5.153, "b": 12.353, "c": 6.57, "beta": 112.29}, "sites": [["Hf", "2a", 0, 0, 0], ["Fe", "2c", 0, 0, 0.5], ["Zn", "2d", 0, 0.5, 0.5], ["Zn", "4e", 0.25, 0.25, 0], ["Zn", "8j", 0.1117, 0.3946, 0.2139], ["Zn", "8j", 0.1596, 0.1703, 0.3531]]}}, "run_times": {"relaxation_and_ground_state": ["The learned potential PET-OMat, first guess at the structure, which DFT may not use (13 atoms): 10 s on 4 vCPUs (AMD EPYC).", "r²SCAN single point, 2 runs (13 atoms): 20 s (48 k-points, spin-polarised) and 23 s (240 k-points, light settings) on 4 vCPUs (AMD EPYC).", "r²SCAN single point, 10 runs (spin-polarised): from 20 s (13 atoms, 240 k-points, light settings) to 69 s (26 atoms, 240 k-points) on 16 vCPUs (AMD EPYC), summing to 7.2 min.", "r²SCAN relaxation, 6 runs (spin-polarised): from 36 s (13 atoms, 240 k-points, 5 steps) to 2.4 min (26 atoms, 240 k-points, 5 steps) on 16 vCPUs (AMD EPYC), summing to 7.3 min.", "r²SCAN single point with band energies (26 atoms, 240 k-points, bands at 185 k-points, spin-polarised): 2.5 min on 16 vCPUs (AMD EPYC).", "r²SCAN single point with density of states (26 atoms, 54 k-points, 432-point k-mesh for the density of states, spin-polarised): 74 s on 16 vCPUs (AMD EPYC).", "r²SCAN+SOC single point with density of states (26 atoms, 54 k-points, 432-point k-mesh for the density of states): 3.6 min on 16 vCPUs (AMD EPYC).", "Together these used 5.9 vCPU-hours."]}}